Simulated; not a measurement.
{"formula": "Y3Ag3TiS8", "space_group": "R-3m", "property": "refractive index and optical absorption", "method": {"name": "r²SCAN by independent particles, moved to HSE06's gap, without excitons, local fields, phonons or spin–orbit coupling", "program": "dft", "known_error": "In our tests on 54 crystals with direct gaps over 1.2 eV, it missed the refractive index measured below the gap by 3% on average, while Abbe numbers were about a quarter too high, and absorption near the edge was often only half the measured."}, "notes": ["The onsets share the error of HSE06's gap. In our tests on nine compounds of Cu with an early transition metal, HSE06 was usually too wide, by 0.3 eV on average, and in two such oxides of Ag it was within 0.25.", "Coordinates of k are in the reciprocal axes of the conventional cell.", "The remaining notes are on the crystal's structure and ground state.", "r²SCAN puts Cu's and Ag's filled d levels too high, so such a compound's gap is typically 0.6 to 1.1 eV too narrow, and can close."], "structure": {"cell": {"a": 7.798, "c": 18.936}, "sites": [["Ag", "9d", 0.5, 0, 0.5], ["Y", "9e", 0.5, 0, 0], ["Ti", "3a", 0, 0, 0], ["S", "6c", 0, 0, 0.2527], ["S", "18h", 0.1522, 0.8478, 0.0742]], "relaxed_in": "r²SCAN", "starting_structure": "a calculated one from the Alexandria database"}, "values": {"refractive_index_at_long_wavelengths": 2.65, "electronic_permittivity": 7.01, "refractive_index_at_589_nm": 3.26, "refractive_index_at_589_nm_by_polarisation": {"across c": 3.32, "along c": 3.13}, "birefringence_at_long_wavelengths": 0.088, "birefringence_at_589_nm": 0.198, "abbe_number": null, "onset_of_direct_absorption_at_1_per_μm_eV": 1.98, "onset_above_band_gap_eV": 0.27, "onset_of_direct_absorption_at_10_per_μm_eV": 2.24, "direct_absorption_at_589_nm_per_μm": 3.8, "efficiency_of_an_ideal_solar_cell_0.5_μm_thick_by_direct_absorption_percent": 19.8}, "ground_state": {"method": "r²SCAN", "program": "dft", "energy_above_hull_meV_per_atom": 65, "magnetic_order": "none"}, "notes_on_the_results": {"notes": ["Every transition is moved up by 0.79 eV, which makes the least direct gap 1.84 eV, as in HSE06. The band gap in HSE06 is 1.71 eV, and without phonons nothing is absorbed between the two.", "The transition across r²SCAN's least direct gap, at the zone-boundary point k = (0.5, 0, 0.5), is forbidden or nearly so: its Kane energy 2|p|²/m is under 0.01 eV. The first transition at that point whose mean Kane energy is 1 eV or more lies 2.08 eV higher.", "The polarisations' onsets lie close together: their spread, from where one reaches 1 per μm to where all do, is 0.04 eV.", "Up to 9 eV, the mean ε₂, smoothed by 0.1 eV, has peaks of 5.5 at 2.5 eV and 9.8 at 6.5 eV.", "Light of 589 nm lies above the direct gap, so the index there is the real part of a complex one, which we haven't tested and which can change fast with the wavelength. The mean index doesn't rise from 656 nm to 486, where it is 3.03 and 2.66, so it has no Abbe number.", "Sunlight (AM1.5G) offers 22.2 mA/cm² above the band gap of 1.71 eV, of which a film 500 nm thick on a mirror, with no reflection at its front, absorbs 15.4 by direct transitions. With only the radiative loss of a perfect absorber with that gap, a film's efficiency would be 19.8%."]}, "run_times": {"this_property": ["HSE06 single point with band energies (15 atoms, 4×4×4 k-mesh, bands at 1 k-point): 27 s on 16 vCPUs (AMD EPYC).", "r²SCAN single point with independent-particle optics (15 atoms, 5×5×5 k-mesh, 158 bands, k·p interpolation between the k-points): 88 s on 4 vCPUs (AMD EPYC).", "r²SCAN single point with independent-particle optics (15 atoms, 5×5×5 k-mesh, 1 k-point for the optics, 42 empty bands): 26 s on 4 vCPUs (AMD EPYC).", "Together these used 15 vCPU-minutes."]}}